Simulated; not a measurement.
{"formula": "Mg2CdS3", "space_group": "Fdd2", "property": "point defect", "of": {"defect": "Sm on Cd's site"}, "method": {"name": "r²SCAN supercell at one k-point, searched from several starting structures in PBEsol, corrected for its size, and set against HSE06's band edges, with the 4f electrons of Sm held in the core, as many as Sm³⁺ has", "program": "VASP 6.6.1, with our DFT code for the band edges and the permittivity, and pydefect 0.10.1 for the correction", "known_error": "This sort of defect wasn't checked systematically, but donors' levels deeper than 0.1 eV were 0.4 eV from measured ones on average, and anion vacancies' 0.6 eV; any level at which the 4f shell of Sm gains or loses an electron is missing, and so is any charge that needs one; formation energies were 0.5 eV off for Schottky and Frenkel pairs, nearly all in halides, and a like calculation of neutral oxygen vacancies was 0.8 eV off."}, "notes": ["Charges from +1 to −1 were calculated, in a supercell of 72 atoms whose images lie 11.5 Å apart. There, at one mean-value k-point, away from Γ, VASP relaxed eleven defect structures with PBEsol, and then, with r²SCAN, the best at each charge that the defect held. A relaxation stops, often at its first step in the second functional, once it is predicted to gain under 4 meV more in the first or 8 meV in the second, and that gain is counted. One that runs out of steps may have up to 50 meV left. The size correction (after Kumagai and Oba) uses a static permittivity of 7.0 to 7.1 by axis.", "The remaining notes are on the crystal's structure and ground state.", "The gap in r²SCAN is typically 20 to 30% too narrow, by our tests."], "caution": "Some of these results are doubtful; see the notes after them.", "structure": {"cell": {"a": 8.102, "b": 24.308, "c": 11.464}, "sites": [["Mg", "8a", 0, 0, 0], ["Mg", "8a", 0, 0, 0.4994], ["Mg", "16b", 0.0008, 0.166, 0.4989], ["Cd", "16b", 0.0007, 0.3319, 0.4992], ["S", "16b", 0.0003, 0.2464, 0.3703], ["S", "16b", 0.0077, 0.0814, 0.8751], ["S", "16b", 0.0073, 0.4171, 0.8775]], "relaxed_in": "r²SCAN", "starting_structure": "a calculated one from the Alexandria database"}, "values": {"host_band_gap_eV": 3.57, "stable_charges": [1, 0], "further_charges_may_be_stable": true, "transition_levels": [{"charges": "+1/0", "above_valence_band_eV": null, "below_conduction_band_eV": null}], "formation_energy_with_fermi_level_at_valence_band_top_eV": {"+1": -1.14, "0": null, "-1": 6.04}, "formation_energy_with_fermi_level_in_mid_gap_eV": 0.64, "growth_for_these_energies": {"favours_the_defect": "most", "chemical_potentials_from_elements_at_0_K_eV": {"Sm": -3.58, "Cd": 0.0}, "in_equilibrium_with": ["the phases into which the crystal would decompose, in its place", "elemental Cd", "solid CdS from the Materials Project", "solid Sm₂S₃ from the Materials Project"]}, "unpaired_electrons_outside_4f_shells": {"+1": 0, "0": 1}}, "ground_state": {"method": "r²SCAN", "program": "our DFT code", "energy_above_hull_meV_per_atom": 21, "magnetic_order": "none"}, "notes_on_the_results": {"notes": ["Aligned by the mean electrostatic potential, HSE06's valence-band top lies 0.42 eV below r²SCAN's, and its conduction-band bottom 0.08 eV above r²SCAN's, whose gap is 3.07 eV with the supercell's settings. Unless it is said below, a deep level stays put while those edges move, so its depth changes by that edge's shift.", "It isn't known whether the defect can turn negative.", "At a charge of +1, it has 4 S at 2.66 Å, where Cd had 4 S at 2.55 Å. At a charge of 0 the defect has the localised electron. 28% of its orbital is on one Cd, with 22% on one Sm and 34% in all on three S nearby. The Cd's 4 bonds to S, of 2.52 to 2.60 Å, lengthen by between 0.06 and 0.28 Å. The Cd moves 0.56 Å relative to those neighbours. Of the atoms that hold it, one Cd and one Sm close from 4.19 to 3.38 Å.", "At a charge of −1 it or the atoms near it can rearrange, but the best such structure that was found misses being stable by 0.33 eV where it comes nearest: it has 4 S at 2.64 to 2.83 Å and 1 Cd at 3.08 Å, where Cd had 4 S at 2.55 Å, and lies 0.3 Å off the site, and one Cd atom has moved 1.1 Å towards the defect's site.", "The competing phases have Sm only as trivalent, so a real phase with another valence could raise the defect's least cost. These energies put the crystal 21 meV per atom above its competing phases of other formulas, which is within the functional's error, so it is taken as level with them, which narrows the chemical potentials' range or fixes them.", "The following capture's numbers are only for information, and aren't settled, since the energy of one of its two charges isn't. At a charge of 0 the defect can capture a hole from the valence-band top, which frees 3.28 eV. The atoms then move, by 8.3 amu^½ Å in mass-weighted distance, and give 1.14 eV to phonons, so the emission peaks at 2.13 eV. Of that relaxation, 0.15 eV is the correction for the cell's size, mostly for the ions' polarisation beyond it. The motion and its forces are only those within the cell. By the forces that set off that motion, the phonons' mean energy is 24 meV, and so the Huang–Rhys factor is 47. That makes the band 0.39 eV wide at half its height in the cold, and 0.59 eV at 300 K. The two states' parabolas cross 0.99 eV up, which is the classical barrier to capture without light. Any error in HSE06's gap passes into these energies.", "The 4f electrons of Sm are held in the core, so any band edge, level or trapping that they would bring is left out. At a charge of −1 the extra electrons spread widely from each of the search's usual starting structures that settled in PBEsol, whose conduction band lies too low. So four distorted starting structures were relaxed again at a k-point where that band lies 0.53 eV higher. The lowest structure that kept those electrons localised was relaxed in r²SCAN at the usual k-point, and kept them there too.", "At a charge of 0 the electron is loosely trapped. In our tests such ones came out up to 1.1 eV deeper than in HSE06, so that charge's energy and levels aren't settled.", "These numbers aren't settled, and are only for information. With the Fermi level at the valence-band top, the formation energy came out at 2.13 eV at a charge of 0. A localised carrier's energy is from an orbital of the distorted cell without it, and moves with its band edge from r²SCAN to HSE06. Counted from the valence-band top, the runs put the level (+1/0) at 3.28 eV.", "With the Fermi level less than 1.14 eV above the valence-band top its energy is below zero, so it would form until it had pushed the Fermi level back.", "Only the nearest neighbours are listed, so longer bonds may be left out. HSE06 often makes so wide a gap too narrow, by a few tenths of an eV or, in the widest, by over 2 eV, so levels may lie further from one edge or both than is given, and one just inside the true gap may be missed. The edges' error also passes into the formation energies of charged states, and of those with a shallow or localised carrier."]}, "run_times": {"this_property": ["Our DFT code, r²SCAN single point (24 atoms, 25 k-points): 18 s on 4 vCPUs (Intel Xeon 6975P-C).", "Our DFT code, HSE06 single point (24 atoms, 15 k-points): 1.9 min on 16 vCPUs (Intel Xeon).", "Our DFT code, r²SCAN single point with band energies (24 atoms, 32 k-points, bands at 4 k-points): 29 s on 4 vCPUs (Intel Xeon 6975P-C).", "Our DFT code, r²SCAN DFPT Γ-point phonons, permittivity and Born charges with their ground state (24 atoms, 25 k-points, further k-points of its own for the field's response): 98 s on 16 vCPUs (AMD EPYC).", "pydefect, finite-size charge corrections, 15 runs: 2 to 4 s each on 4 vCPUs (AMD EPYC), summing to 37 s.", "Its runs, timed or not, include those on the perfect crystal, and any on an element, but not those behind its hull of competing phases."]}}